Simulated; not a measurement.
{"formula": "TaVRhPt", "space_group": "Pmmm", "property": "magnetic moments under pressure", "method": {"name": "r²SCAN, from cells of slightly less and more volume with the shape and atoms relaxed, at 0 K", "program": "dft", "known_error": "In our tests of r²SCAN on three strongly magnetic metals, the net moment's fall with pressure was within 12% of the measured one in two of them, but three times too small in YFe₂, and in 29 crystals whose d ln m/d ln V was 1 or more, another meta-GGA found no magnetic order in half, and typically differed by a factor of two in the rest."}, "notes": ["The values leave out spin–orbit coupling.", "The remaining notes are on the crystal's structure and ground state.", "r²SCAN can give a metal moments that are too large, or that the real one lacks, and can choose the wrong order."], "structure": {"cell": {"a": 3.888, "b": 3.882, "c": 3.96}, "sites": [["Ta", "1a", 0, 0, 0], ["V", "1d", 0.5, 0, 0.5], ["Rh", "1f", 0.5, 0.5, 0], ["Pt", "1g", 0, 0.5, 0.5]], "relaxed_in": "r²SCAN", "starting_structure": "a calculated one from the Alexandria database"}, "values": {"log_moment_slope_with_log_volume": 3.77, "hydrostatic_bulk_modulus_GPa": 235}, "ground_state": {"method": "r²SCAN", "program": "dft", "energy_above_hull_meV_per_atom": 10, "magnetic_order": "antiferromagnetic"}, "notes_on_the_results": {"notes": ["With 2% less and more volume (steps of 0.02 in ln V), and the shape and atoms relaxed, in the same magnetic order, the pressure changes by +4.91 and −4.48 GPa, which is a bulk modulus of 235 GPa. Each 1% of volume changes a by 0.39%, b by 0.25% and c by 0.35%.", "The integral of the spin density's size, which is 0.46 μB per atom, changes by −7.94% when squeezed and by +7.14% when stretched, so d ln m/d ln V is 3.77."]}, "run_times": {"this_property": ["r²SCAN relaxation in a fixed cell, 6 runs (16 atoms, 400 k-points, spin-polarised): from 66 s to 3.2 min (both of those: 4 steps) on 16 vCPUs, summing to 11 min."]}}